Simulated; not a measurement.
{"formula": "TlInHfBr6", "space_group": "P-31c", "property": "orbital make-up of the electronic states", "method": {"name": "r²SCAN+rVV10, with Löwdin's projections of the states", "program": "our DFT code", "known_error": "In our tests on 61 crystals, our DFT code and VASP agreed within 0.05 eV on a centre and 1 point on a share nine times in ten, but another choice of orbitals often changes a share by 10 to 60% of itself, and typically moves a centre by 0.1 eV, or by 0.3 for an early metal's d and 0.7 for a metal's p."}, "notes": ["Our DFT code projects the states on free atoms' orbitals, made orthogonal by Löwdin's method, and our own script averages over energy, so counts and shares are approximate.", "A shell's centre is the mean energy of the middle 80% of its filled states, over all its element's atoms, and its marks are the means around their 10% and 90% points. Its count includes its share of the bonds, so a formally empty shell has one too.", "Energies are from the valence-band top, and states are counted down to −17 eV. A shell may have gaps between its marks, so its centre is a mean and needn't be a level. Weight in a distant band can pull a mark far out, and the centre too.", "The shares of the highest filled and the lowest empty state are means over any states that are degenerate with them. Those within 0.3 eV can differ, since a flatter band nearby can outweigh that state.", "The rest of the states lies in shells that aren't named, such as most elements' outer s, or in no orbital, as between the atoms. Most metals' empty p shells aren't projected on, so their neighbours' counts and shares take in part of that weight.", "These states are calculated without spin–orbit coupling, which would split Br 4p, Hf 5d, In 5p and Tl 6p.", "The remaining notes are on the crystal's structure and ground state.", "The gap of a halide in r²SCAN+rVV10 is typically 25 to 35% too narrow, by our tests."], "structure": {"cell": {"a": 7.809, "c": 12.204}, "sites": [["Tl", "2b", 0, 0, 0], ["In", "2c", "1/3", "2/3", 0.25], ["Hf", "2d", "2/3", "1/3", 0.25], ["Br", "12i", 0.0584, 0.3946, 0.6267]], "relaxed_in": "r²SCAN+rVV10", "starting_structure": "a calculated one from the Alexandria database"}, "values": {"filled_shells": {"Tl 6s": {"electrons_per_atom": 2.0, "centre_eV": -4.03, "lower_mark_eV": -5.3, "upper_mark_eV": -1.0}, "Tl 6p": {"electrons_per_atom": 0.8, "centre_eV": null, "lower_mark_eV": null, "upper_mark_eV": -1.7}, "In 5s": {"electrons_per_atom": 1.9, "centre_eV": -2.06, "lower_mark_eV": -4.5, "upper_mark_eV": -0.1}, "In 5p": {"electrons_per_atom": 0.8, "centre_eV": null, "lower_mark_eV": null, "upper_mark_eV": -1.7}, "Hf 5d": {"electrons_per_atom": 2.5, "centre_eV": null, "lower_mark_eV": null, "upper_mark_eV": -1.7}, "Br 4p": {"electrons_per_atom": 5.3, "centre_eV": -2.42, "lower_mark_eV": -4.0, "upper_mark_eV": -1.1}}, "shares_within_0.3_eV_of_the_valence_band_top_percent": {"Br 4p": 45, "In 5s": 45, "Hf 5d": 6, "Tl 6p": 1, "Tl 6s": 1, "the rest": 2}, "shares_within_0.3_eV_of_the_conduction_band_bottom_percent": {"Hf 5d": 72, "Br 4p": 12, "Tl 6p": 8, "In 5p": 4, "the rest": 4}, "shares_of_the_highest_filled_state_percent": {"Br 4p": 49, "In 5s": 38, "Tl 6s": 6, "Hf 5d": 6, "the rest": 1}, "shares_of_the_lowest_empty_state_percent": {"Hf 5d": 68, "Tl 6p": 16, "Br 4p": 7, "In 5p": 5, "the rest": 4}}, "ground_state": {"method": "r²SCAN+rVV10", "program": "our DFT code", "energy_above_hull_meV_per_atom": 67, "magnetic_order": "none"}, "notes_on_the_results": {"notes": ["Part of Tl 6p lies far down, among the s bands, which pull its lower mark down to −14.7 eV, and can pull its centre too, which comes out at −5.05 eV, so neither is given as a value.", "Part of In 5p lies far down, among the s bands, which pull its lower mark down to −14.7 eV, and can pull its centre too, which comes out at −4.71 eV, so neither is given as a value.", "Part of Hf 5d lies far down, among the s bands, which pull its lower mark down to −12.3 eV, and can pull its centre too, which comes out at −3.88 eV, so neither is given as a value."]}, "run_times": {"this_property": ["Our DFT code, r²SCAN+rVV10 single point with density of states (18 atoms, 48 k-points, 320-point k-mesh for the density of states): 41 s on 16 vCPUs (Intel Xeon)."]}}